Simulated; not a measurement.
{"formula": "SrGeSeO6", "space_group": "P-31c", "property": "relaxed structure and formation energy", "method": {"name": "r²SCAN", "program": "dft", "known_error": "On oxides and halides in our tests, it missed measured formation enthalpies by 0.07 eV per atom and volumes by 1% on average. Its competing phases and elements may have used any of our builds. Put on one zero, their energies agreed within 0.13 meV per atom in nine of ten, but about one magnetic run in fifty ended in another state."}, "notes": ["A learned potential took the relaxation's first steps, and DFT finished it. No distortion of lower symmetry was looked for, except any that an order of spins or orbitals brings, so the crystal may be unstable against one.", "The hull is built from a list of measured and predicted phases of these elements, in the same method. Most of those were relaxed by a learned potential and then loosely by DFT, which in a few left the potential's cell as it was.", "Our list of phases has no other structure of this formula, so none was compared.", "The gap in r²SCAN is typically 20 to 30% too narrow, by our tests."], "structure": {"cell": {"a": 4.904, "c": 10.881}, "sites": [["Sr", "2b", 0, 0, 0], ["Ge", "2c", "1/3", "2/3", 0.25], ["Se", "2d", "2/3", "1/3", 0.25], ["O", "12i", 0.0132, 0.3884, 0.6545]], "relaxed_in": "r²SCAN", "before_relaxation": {"source": "a calculated one from the Alexandria database", "space_group": "P-31c", "cell": {"a": 4.981, "c": 10.953}, "sites": [["Sr", "2b", 0, 0, 0], ["Ge", "2c", "1/3", "2/3", 0.25], ["Se", "2d", "2/3", "1/3", 0.25], ["O", "12i", 0.0127, 0.3893, 0.6533]]}}, "values": {"formation_energy_eV_per_atom": -1.732, "energy_above_hull_meV_per_atom": 112, "cohesive_energy_eV_per_atom": 4.54, "band_gap_eV": 3.62, "gap_is_direct": false, "least_direct_gap_eV": 3.7, "density_g_per_cm3": 4.91, "volume_Å3_per_atom": 12.59, "magnetic_order": "none", "dimensions_of_bonding": 3, "is_polar": false, "nearest_neighbours_Å": {"Se–O": 1.81, "Ge–O": 1.89, "Sr–O": 2.52}, "neighbours": {"Sr": "6 O at 2.52 Å [SrO₆ octahedron, angles 80 to 100°]", "Ge": "6 O at 1.89 Å [GeO₆ octahedron, angles 78 to 98°]", "Se": "6 O at 1.81 Å [SeO₆ octahedron, angles 82 to 98°]", "O": "1 Se at 1.81 Å, 1 Ge at 1.89 Å (Se–O–Ge 100°) and 1 Sr at 2.52 Å"}, "shortest_distances_of_other_pairs_Å": {"Sr–Ge": 3.93}, "lowest_mixture_of_other_formulas": [{"formula": "SrSeO4", "space_group": "P2_1/c", "share_of_atoms": 0.667, "formation_energy_eV_per_atom": -1.856, "structure_is_from": "the Materials Project"}, {"formula": "GeO2", "space_group": "P4_2/mnm", "share_of_atoms": 0.333, "formation_energy_eV_per_atom": -1.818, "structure_is_from": "the Materials Project"}], "energy_above_that_mixture_meV_per_atom": 112}, "notes_on_the_results": {"notes": ["Through its 6 O, Sr shares corners with 6 Ge and 6 Se. Through its 6 O, Ge shares edges with 3 Se, and corners with 6 Sr. Through its 6 O, Se shares edges with 3 Ge, and corners with 6 Sr.", "The formation energy is relative to fcc Sr (ferromagnetic in r²SCAN, unlike the real metal; the moments lower that metal by about 8 meV per Sr atom), diamond Ge, trigonal Se and O₂ molecules.", "No moments survive from a start with parallel spins.", "The band gap is indirect, from a point near k = (0.19, 0.19, 0.32) to Γ. The least direct gap lies at Γ. Here k is in the reciprocal axes of the conventional cell."]}, "run_times": {"relaxation_and_ground_state": ["The learned potential PET-MAD, first guess at the structure, which DFT may not use (18 atoms): 16 s on 4 vCPUs (AMD EPYC).", "r²SCAN single point, 2 runs (18 atoms): 14 s (48 k-points, spin-polarised) and 17 s (256 k-points) on 4 vCPUs (AMD EPYC).", "r²SCAN relaxation (18 atoms, 48 k-points, 5 steps): 14 s on 4 vCPUs (AMD EPYC).", "r²SCAN single point with band energies (18 atoms, 48 k-points, bands at 55 k-points): 8 s on 16 vCPUs (AMD EPYC).", "r²SCAN single point with band energies, 2 runs (18 atoms, 48 k-points): 6 s (bands at 15 k-points) and 11 s (bands at 12 k-points) on 4 vCPUs (AMD EPYC).", "Together these used 7.3 vCPU-minutes."]}}